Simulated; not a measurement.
{"formula": "Rb3NaIrO6", "space_group": "R-3c", "property": "electric field gradients and quadrupole couplings", "method": {"name": "r²SCAN", "program": "dft", "known_error": "These runs use the DFT code's usual PAW data, as the ground state did."}, "notes": ["The gradients are for atoms at rest. Vzz is the tensor's principal value of largest size. A coupling is the size of eQVzz/h, for the isotope's tabulated quadrupole moment Q (Stone, IAEA, INDC(NDS)-0833, 2021).", "Spin–orbit coupling is left out, which can move the gradients at and beside Ir. In our tests it moved some heavy elements' by next to nothing, and Bi's in Bi₂Se₃ by over half.", "The gradient at Ir depends on how its open d shell is filled, which spin–orbit coupling, left out here, can change. In our tests on four salts of Fe with nearly degenerate d orbitals, the splittings were mostly 1.6 to 3 times too large.", "The remaining notes are on the crystal's structure and ground state.", "The magnetic orders were compared without spin–orbit coupling, which is strong on Ir, and can change which is lowest.", "r²SCAN can choose the wrong magnetic order, or give one to a crystal that really has none."], "caution": "Some of these results are doubtful; see the notes after them.", "structure": {"cell": {"a": 10.627, "c": 11.798}, "sites": [["Rb", "18e", 0.3543, 0, 0.25], ["Na", "6a", 0, 0, 0.25], ["Ir", "6b", 0, 0, 0], ["O", "36f", 0.0144, 0.1499, 0.4071]], "relaxed_in": "r²SCAN", "starting_structure": "a guess, made by putting other elements into another crystal's structure, and relaxing or resizing it with learned potentials"}, "values": {"sites": {"Rb": {"Vzz_1e21_V_per_m2": -4.88, "asymmetry": 0.84, "isotope": "87Rb", "quadrupole_coupling_size_MHz": 15.7, "highest_NQR_line_MHz": 8.75}, "Na": {"Vzz_1e21_V_per_m2": -1.69, "asymmetry": 0.0, "isotope": "23Na", "quadrupole_coupling_size_MHz": 4.25, "highest_NQR_line_MHz": 2.13}, "Ir": {"Vzz_1e21_V_per_m2": -34.2, "asymmetry": 0.01, "Vzz_axis": "along c", "isotope": "191Ir", "quadrupole_coupling_size_MHz": 674, "highest_NQR_line_MHz": 337}, "O": {"Vzz_1e21_V_per_m2": -5.19, "asymmetry": 0.94, "isotope": "17O", "quadrupole_coupling_size_MHz": 3.21, "highest_NQR_line_MHz": 0.858}}}, "ground_state": {"method": "r²SCAN", "program": "dft", "energy_above_hull_meV_per_atom": 22, "magnetic_order": "antiferromagnetic"}, "notes_on_the_results": {"notes": ["By Löwdin's projections in the DFT code, Ir's d orbitals hold 6.38 electrons, and dxy + dx²−y² − (dxz + dyz)/2 − dz² is −0.26, with z along the axis of Vzz. These counts move charge from anions to cations, so they compare only between sites with like neighbours, and to about 0.03 electron. A positive imbalance makes Vzz more positive, but uneven p orbitals, which aren't counted, often outweigh it.", "The gradient at Ir is less sure than the known error says.", "The gradients are those of the magnetic state, whose order, uneven filling of the orbitals or slight distortion can give a site a gradient or an asymmetry that the structure's symmetry forbids. Where it makes a site's atoms differ, the largest is given. Vzz runs from −5.19 to +5.04 at O. An NQR line leaves out the hyperfine field of that order, which would split it.", "Where the asymmetry is near 1, Vzz's sign and axis say little.", "The remaining notes are on the crystal's structure and ground state.", "Without a U, the gap in r²SCAN of a compound with moments on an open d shell can be several times too narrow.", "We don't give the band gap with spin–orbit coupling, which is in doubt."]}, "run_times": {"this_property": ["r²SCAN single point with electric field gradients (44 atoms, 126 k-points, spin-polarised): 2.7 min on 16 vCPUs (Intel Xeon).", "r²SCAN single point with electric field gradients on a coarser k-mesh as a check (44 atoms, 72 k-points, spin-polarised): 2.6 min on 16 vCPUs (Intel Xeon).", "r²SCAN single point (44 atoms, 250 k-points, spin-polarised): 8.8 min on 16 vCPUs (AMD EPYC).", "Together these used 3.8 vCPU-hours."]}}